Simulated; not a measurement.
{"formula": "Ag2SnSeS2", "space_group": "Cmc2_1", "property": "point defect", "of": {"defect": "N on S's site"}, "method": {"name": "DD-RSH-CAM supercell at one k-point, with the atoms held where r²SCAN+rVV10 left them after a search in PBEsol, and corrected for its size", "program": "VASP 6.6.1, with our DFT code for the band gap and the permittivities, and pydefect 0.10.1 for the correction", "known_error": "Four deep acceptors' levels were 0.4 to 1.2 eV deeper than measured."}, "notes": ["Those differ slightly, which adds to the error of any difference between the runs, and can by itself fail a check.", "VASP then ran DD-RSH-CAM on four of the defect's structures and on the perfect cell, with the atoms held. Those are the states that were stable in r²SCAN or might become so, and the hybrid hasn't tested any other charge. The valence-band top is the perfect cell's highest level, moved by r²SCAN's step from its k-point to the true top, and the gap of 1.4 eV is DD-RSH-CAM's by our DFT code. These values leave out spin–orbit coupling, which hardly changes the ground state's gap. DD-RSH-CAM's share of exact exchange falls from 100% at short range to 12% at long range, which is the inverse of the crystal's electronic permittivity, and is half way between at 0.4 Å.", "Each charge's spin was chosen at a k-point that splits degenerate levels, and in PBEsol unless another came close there, so a higher one may be the true one. Only the nearest neighbours are listed, so longer bonds may be left out.", "The remaining notes are on the crystal's structure and ground state.", "r²SCAN+rVV10 puts Cu's and Ag's filled d levels too high, so such a compound's gap is typically 0.6 to 1.1 eV too narrow, and can close."], "caution": "Some of these results are doubtful; see the notes after them.", "structure": {"cell": {"a": 12.276, "b": 7.176, "c": 6.844}, "sites": [["Ag", "8b", 0.174, 0.1447, 0], ["Sn", "4a", 0, 0.3287, 0.4623], ["Se", "4a", 0, 0.3275, 0.8449], ["S", "8b", 0.164, 0.1797, 0.3644]], "relaxed_in": "r²SCAN+rVV10", "starting_structure": "a calculated one from the Alexandria database"}, "values": {"host_band_gap_eV": 1.35, "stable_charges": [1, 0, -1], "transition_levels": [{"charges": "+1/0", "above_valence_band_eV": 0.73, "below_conduction_band_eV": 0.62}, {"charges": "0/-1", "above_valence_band_eV": 0.89, "below_conduction_band_eV": 0.46}]}, "ground_state": {"method": "r²SCAN+rVV10", "program": "our DFT code", "energy_above_hull_meV_per_atom": 40, "magnetic_order": "none"}, "repeats": [{"of": "the study of a defect in DD-RSH-CAM", "report": ["Our DFT code repeated one DD-RSH-CAM run for each charge that counts, on the structure that was picked from VASP's runs, with its own PAW files. Counting from the valence-band top, it has (+1/0) at 0.59 eV (0.73 eV); (0/−1) at 0.86 eV (0.89 eV). VASP's values are in brackets. The gap, the step from the supercell's k-point to the true valence-band top and the permittivity weren't repeated. Our DFT code's orbitals weren't examined, so VASP's runs decide which states count."], "run_times": {"this_calculation": ["Our DFT code, DD-RSH-CAM single point, 4 runs (48 atoms, 1 k-point): from 2.5 min to 16 min (spin-polarised, charged cell) on 16 vCPUs, summing to 38 min.", "pydefect, finite-size charge corrections, 2 runs: 2 to 3 s each on 4 vCPUs (AMD EPYC).", "Our DFT code, r²SCAN+rVV10 single point with band energies (12 atoms, 64 k-points, bands at 26 k-points): 50 s on 4 vCPUs (Intel Xeon).", "Together these used 10 vCPU-hours."]}}], "notes_on_the_results": {"notes": ["Charges from +3 to −1 were calculated, in a supercell of 48 atoms whose images lie 9.9 Å apart. There, at one mean-value k-point, away from Γ, VASP relaxed 19 defect structures with PBEsol, and then, with r²SCAN+rVV10, the best at each charge that the defect held. A relaxation stops, often at its first step in the second functional, once it is predicted to gain under 4 meV more in the first or 8 meV in the second, and that gain is counted. One that runs out of steps may have up to 50 meV left. The size correction (after Kumagai and Oba) uses a static permittivity of 9.7 to 12.4 by axis, from our DFT code's perturbation theory with r²SCAN. That functional gives this crystal a direct gap of only 0.46 eV, so the permittivity is a rough one, from a coarse k-mesh that avoids the points of high symmetry.", "As the Fermi level rises through the gap, the defect's charge goes from +1 to 0, then −1. (+1/0) lies 0.73 eV above the valence-band top and 0.62 eV below the conduction-band bottom. (0/−1) lies 0.89 eV above the valence-band top and 0.46 eV below the conduction-band bottom.", "Counting from the valence-band top, the study from r²SCAN+rVV10's energies, in HSE06's gap of 1.0 eV, has (+1/0) at 0.15 eV; (0/−1) at 0.75 eV. That puts (+1/0) 0.89 eV and (0/−1) 0.29 eV below HSE06's conduction-band bottom.", "At a charge of −1, it has 1 Sn at 1.97 Å and 3 Ag at 2.18 Å, where S had 1 Sn at 2.38 Å and 3 Ag at 2.52 Å. At a charge of 0, with one unpaired electron and 60% of the atoms' spin on one N, it has 1 Sn at 2.01 Å and 3 Ag at 2.17 Å, where S had 1 Sn at 2.38 Å and 3 Ag at 2.52 Å, and lies 0.3 Å off the site. At a charge of +1, with two unpaired electrons and 72% of the atoms' spin on one N and one S, it has 1 S at 1.61 Å, 1 Sn at 2.23 Å and 2 Ag at 2.38 Å, where S had 1 Sn at 2.38 Å and 3 Ag at 2.52 Å (of which 1 Ag is now 4.43 Å away), and lies 1.5 Å off the site, and one Sn atom has moved 1.6 Å off its site.", "In DD-RSH-CAM some of the charge is in a band at a charge of +2, so that state is left out.", "At a charge of +1, DD-RSH-CAM leaves a force of 1.8 eV/Å, net of any in the perfect cell, on an atom, so that state might gain up to some tenths of an eV by relaxing.", "The charge 0 is stable by only 0.08 eV, which is within this method's error, so it may not be stable at all."]}, "run_times": {"this_property": ["Our DFT code, r²SCAN DFPT permittivity and Born charges with their ground state (12 atoms, 128 k-points, further k-points of its own for the field's response): 89 s on 16 vCPUs (AMD EPYC).", "Our DFT code, RPA@r²SCAN dielectric matrix at one q-point with its ground state (12 atoms, 4 k-points, 1,258 empty bands, 150 eV screening cutoff): 30 s on 16 vCPUs (AMD EPYC).", "Our DFT code, DD-RSH-CAM single point (12 atoms, 64 k-points): 2.0 min on 16 vCPUs (AMD EPYC).", "Our DFT code, DD-RSH-CAM's screened stand-in single point with band energies (12 atoms, 64 k-points, bands at 1 k-point): 3.3 min on 16 vCPUs (AMD EPYC).", "Our DFT code, r²SCAN single point, 2 runs (12 atoms): 15 s (36 k-points) and 34 s (128 k-points) on 4 vCPUs (AMD EPYC).", "Our DFT code, r²SCAN single point with band energies (12 atoms, 96 k-points, bands at 92 k-points): 16 s on 16 vCPUs (AMD EPYC).", "Our DFT code, r²SCAN single point with band energies (12 atoms, 96 k-points, bands at 4 k-points): 20 s on 4 vCPUs (AMD EPYC).", "Our DFT code, HSE06 single point with band energies (12 atoms, 64 k-points, bands at 1 k-point): 2.4 min on 16 vCPUs (Intel Xeon).", "Our DFT code, r²SCAN single point with band energies (12 atoms, 64 k-points, bands at 4 k-points): 34 s on 4 vCPUs (Intel Xeon).", "Our DFT code, r²SCAN DFPT permittivity and Born charges with their ground state (12 atoms, 36 k-points): 4.0 min on 16 vCPUs (Intel Xeon).", "Our DFT code, r²SCAN DFPT Γ-point phonons with their ground state (12 atoms, 36 k-points): 17 min on 16 vCPUs (Intel Xeon).", "pydefect, finite-size charge corrections, 31 runs: 2 to 5 s each on 4 vCPUs (AMD EPYC), summing to 84 s.", "Its runs, timed or not, include those on the perfect crystal, and the semilocal search for the defect's structures."]}}